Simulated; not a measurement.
{"formula": "K2NiRhF6", "space_group": "I4/mmm", "property": "effective masses", "method": {"name": "r²SCAN+U without spin–orbit coupling or phonons, as the bare bands' conductivity masses, averaged over each edge's carriers at 300 K", "program": "The DFT code and BoltzTraP2 26.3.1", "known_error": "We have no test on magnets, whose masses depend strongly on the functional and the U."}, "notes": ["A carrier's mass is the harmonic mean over directions.", "The distance to the next band is the least at one k-point, among the states within 0.1 eV of the edge.", "A density-of-states mass is that of one band with both spins which would hold as many carriers.", "The moments are held in their order, which a real crystal may have lost at 300 K. Another order, even of nearly the same energy, can halve or double a heavy mass.", "Values are capped at 50 mₑ. A heavier mass is only rough, and the interpolation's noise can make it far too light.", "These masses can depend strongly on the U, and with the same U two codes differed by a quarter in one of our tests. Real carriers in such a crystal may hop as small polarons, which are left out.", "Coordinates of k are in the reciprocal axes of the conventional cell.", "The remaining notes are on the crystal's structure and ground state.", "r²SCAN+U can choose the wrong magnetic order, or give one to a crystal that really has none."], "caution": "Some of these results are doubtful; see the notes after them.", "structure": {"cell": {"a": 5.722, "c": 8.565}, "sites": [["K", "4d", 0, 0.5, 0.25], ["Ni", "2a", 0, 0, 0], ["Rh", "2b", 0, 0, 0.5], ["F", "4e", 0, 0, 0.2288], ["F", "8h", 0.2481, 0.2481, 0]], "relaxed_in": "r²SCAN+U (U = 2.4 eV on Ni)", "starting_structure": "a calculated one from the Alexandria database"}, "values": {"electron_mass_mₑ": 1.4, "electron_masses_by_direction_mₑ": {"in the ab plane": 0.91, "along c": "over 50"}, "electron_density_of_states_mass_mₑ": 2.8, "effective_density_of_conduction_states_at_300_K_per_cm3": 1.2e+20, "conduction_bottom_at": "zone-boundary point k = (0.5, 0.5, 0.5)", "distance_to_the_next_conduction_band_of_its_spin_eV": 1.73, "distance_to_the_conduction_bottom_of_the_other_spin_eV": 0.7, "hole_mass_mₑ": 2.3, "hole_masses_by_direction_mₑ": {"in the ab plane": 8.9, "along c": 0.94}, "hole_density_of_states_mass_mₑ": 5.0, "effective_density_of_valence_states_at_300_K_per_cm3": 2.8e+20, "valence_top_at": "zone-boundary point k = (0.5, 0, 0.5)", "distance_to_the_next_valence_band_of_its_spin_eV": 0.47, "distance_to_the_valence_top_of_the_other_spin_eV": 0.28}, "ground_state": {"method": "r²SCAN+U", "program": "dft", "energy_above_hull_meV_per_atom": 99, "magnetic_order": "ferrimagnetic"}, "notes_on_the_results": {"notes": ["Electrons, whose edge lies at the zone-boundary point k = (0.5, 0.5, 0.5): 0.91 mₑ in the ab plane and 12000 along c, with a harmonic mean of 1.37. Their density-of-states mass, that of one band with both spins which would hold as many carriers as all their valleys do, is 2.82 mₑ. At the edge's own wavevector, the next band of its spin lies 1.89 eV higher. Among the states within 0.1 eV of the edge, that vertical distance falls to about 1.73 eV. The other spin's edge lies about 0.70 eV higher.", "HSE06 puts the conduction bottom at Γ, so the electrons' masses may differ from these.", "The gap of these bands, 1.05 eV, is well under HSE06's, 2.88, but HSE06 can overstate the gaps of such compounds, so either may be the nearer.", "The remaining notes are on the crystal's structure and ground state.", "The crystal has moments on Rh, which has no U, and in our tests on such compounds the gap in r²SCAN+U was typically a third of HSE06's.", "The ground state leaves out spin–orbit coupling, which is strong on Rh, and can change or remove the moments, and with them the order and any gap."]}, "run_times": {"this_property": ["r²SCAN+U single point with band energies, 5 runs (10 atoms, 7×7×7 k-mesh, spin-polarised): from 10 s (bands at 40 k-points) to 38 s (bands at 320 k-points) on 16 vCPUs, summing to 96 s.", "r²SCAN+U single point with band energies (10 atoms, 7×7×7 k-mesh, bands at 1 k-point, spin-polarised): 22 s on 4 vCPUs (Intel Xeon).", "BoltzTraP2, band interpolation and Boltzmann transport (10 atoms, 5 bands, 501 irreducible k-points): 7 s on 4 vCPUs (Intel Xeon).", "Together these used 28 vCPU-minutes."]}}